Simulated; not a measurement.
{"formula": "Li2LaAcSi2", "space_group": "P-3m1", "property": "band gap", "method": {"name": "HSE06, without phonons or spin–orbit coupling, but for the values that name the coupling", "program": "dft", "known_error": "In our tests HSE06 closed several narrow gaps, of up to 0.3 eV, and an optical one of 0.75 eV. A zero can also be false where the real crystal has a lower symmetry."}, "values": {"band_gap_eV": 0.0, "band_gap_with_spin_orbit_eV": 0.0}, "structure": {"cell": {"a": 4.592, "c": 8.048}, "sites": [["Li", "2d", "1/3", "2/3", 0.2232], ["La", "1a", 0, 0, 0], ["Ac", "1b", 0, 0, 0.5], ["Si", "2d", "1/3", "2/3", 0.7636]], "relaxed_in": "r²SCAN", "starting_structure": "a calculated one from the Alexandria database"}, "ground_state": {"method": "r²SCAN", "program": "dft", "energy_above_hull_meV_per_atom": 4, "band_gap_eV": 0.0, "band_gap_with_spin_orbit_eV": 0.0, "magnetic_order": "none"}, "notes_on_the_results": {"notes": ["The valence and conduction bands overlap, by at least 0.48 eV.", "When HSE06 is made self-consistent with spin–orbit coupling, any gap is still under 0.05 eV."]}, "run_times": {"this_property": ["HSE06 single point with band energies (6 atoms, 144 k-points, bands at 2 k-points): 37 s on 16 vCPUs (Intel Xeon).", "HSE06+SOC single point with band energies (6 atoms, 144 k-points, bands at 1 k-point): 78 min on 32 vCPUs (Intel Xeon).", "Together these used 42 vCPU-hours."]}}